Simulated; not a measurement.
{"formula": "EuMgPd", "space_group": "Pnma", "property": "phonon-limited electrical resistivity", "method": {"name": "Harmonic phonons and their coupling to each spin's electrons by linear response in PBEsol, without spin–orbit coupling, and then the Boltzmann equation with the spins held in the ground state's order, whose result our own script scales to the converged plasma energies", "program": "dft", "known_error": "It leaves out magnons and disorder of the spins, and in our tests it gave 0.24 to 0.79 times the measured resistivities of seven magnets that are ordered at 300 K, and Fe's current a polarisation of 21%, against 77% measured in a film (arXiv:2412.20531), but no crystal in those tests has f electrons among its bands."}, "notes": ["The mesh of phonons stands for a supercell 11 Å wide.", "The resistivity that is given without an axis is the inverse of the conductivity's mean over directions, any mean free path is a mean too, and each plasma energy a root mean square.", "The current is shared between the spins by Ziman's formula, as if only phonons scattered, and no collision flipped a spin.", "Magnons and disorder of the spins are left out. They add to the resistivity and mix the two spins' currents, the more so the nearer the ordering temperature is, which isn't calculated here. PBEsol treats the f electrons of Eu as ordinary band electrons, which is wrong where they are nearly localised.", "A magnet's phonons are interpolated plainly, with no correction from the mesh for the Fermi surface, which can put λ a fifth or more off.", "These numbers are for spins that are held in order, which can itself make directions differ. If the real crystal orders only below 300 K, or not at all, then at 300 K its current isn't polarised, and any disordered moments may scatter more than the phonons do.", "It's in PBEsol since we don't run r²SCAN's linear response on magnets.", "The remaining notes are on the crystal's structure and ground state.", "r²SCAN puts Eu's filled 4f levels too high, which narrows the gap of a compound of divalent Eu or closes it, and its volume can be 5% too small.", "r²SCAN can choose the wrong magnetic order in a metal."], "caution": "Some of these results are doubtful; see the notes after them.", "values": {"resistivity_300K_microohm_cm": 17, "resistivity_by_axis_300K_microohm_cm": {"a": 16, "b": 14, "c": 24}, "current_weighted_mean_free_path_300K_nm": 13, "currents_spin_polarisation_towards_the_majority_percent": -21, "largest_size_of_that_polarisation_along_any_direction_percent": 24, "carriers_by_spin": {"majority": {"plasma_energy_eV": 2.0, "states_at_fermi_level_per_eV_per_atom": 0.49, "electron_phonon_coupling_lambda": 0.14, "transport_electron_phonon_coupling": 0.15}, "minority": {"plasma_energy_eV": 2.7, "states_at_fermi_level_per_eV_per_atom": 0.19, "electron_phonon_coupling_lambda": 0.18, "transport_electron_phonon_coupling": 0.18}}}, "structure": {"cell": {"a": 7.458, "b": 4.361, "c": 8.638}, "sites": [["Eu", "4c", 0.0336, 0.25, 0.1764], ["Mg", "4c", 0.1352, 0.25, 0.5597], ["Pd", "4c", 0.2703, 0.25, 0.8756]], "relaxed_in": "r²SCAN", "starting_structure": "a measured one from the Crystallography Open Database"}, "ground_state": {"method": "r²SCAN", "program": "dft", "energy_above_hull_meV_per_atom": 0, "magnetic_order": "ferromagnetic", "kind_of_order_is_decided_in_this_method": false}, "notes_on_the_results": {"notes": ["The values aren't for the structure given, but for the one to which it relaxes again in PBEsol, where its volume is 4.1% smaller. The moments within its atoms' spheres are 2% below the ground state's, and its net moment is 7.01 μB per formula unit, against the ground state's 7.12.", "Any mean free path isn't scaled to the converged plasma energies, and its convergence wasn't checked. With an eighth of the points on the mesh for the Fermi surface, the resistivity differs by up to 2%. For any spin that carries much of the current, the full mesh's density of states is within 3% of the converged one. The phonons' own mesh wasn't refined. At q = (0, 0, 0.5), q = (0, 0.5, 0.5), q = (0.5, 0, 0), q = (0.5, 0, 0.5), q = (0.5, 0.5, 0) and q = (0.5, 0.5, 0.5) in the reciprocal axes of the cell that is given, where a distortion would double the primitive cell, the phonons are merely interpolated, so an instability there could be missed.", "The remaining notes are on the crystal's structure and ground state.", "Learned potentials relaxed some other structures of this formula and put them higher, and DFT didn't calculate them, so one may still be lower.", "The magnetic order is undecided, since the lowest states are too close to rank with confidence."]}, "run_times": {"this_property": ["PBEsol single point (12 atoms, 32 k-points, spin-polarised): 15 s on 4 vCPUs (Intel Xeon).", "PBEsol single point (12 atoms, 320 k-points, spin-polarised): 11 s on 16 vCPUs (AMD EPYC).", "PBEsol relaxation (12 atoms, 144 k-points, spin-polarised, 5 steps): 14 s on 16 vCPUs (AMD EPYC).", "PBEsol DFPT electron–phonon coupling with its ground state and Boltzmann resistivity (12 atoms, 108 k-points, 4-point q-mesh, 2,048-point fine k- and q-mesh, spin-polarised): 30 min on 60 vCPUs (AMD EPYC).", "Together these used 30 vCPU-hours."]}}